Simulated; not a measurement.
{"formula": "Zr3V3C", "space_group": "Fd-3m", "property": "a calculation that gave no result", "of": {"calculation": "the Boltzmann equation for a metal", "settings": {"spin-orbit": false, "functional": "r2SCAN"}}, "method": {"name": "An attempt at harmonic phonons and their coupling to the electrons by linear response in r²SCAN, without spin–orbit coupling, and then at the Boltzmann equation", "program": "dft"}, "notes": ["The remaining notes are on the crystal's structure and ground state.", "r²SCAN can give a metal moments that are too large, or that the real one lacks, and can choose the wrong order."], "caution": "The crystal's structure or ground state is in some doubt; see the notes after the results.", "structure": {"origin_choice": 2, "cell": {"a": 12.302}, "sites": [["Zr", "48f", 0.4359, 0.125, 0.125], ["V", "16c", 0, 0, 0], ["V", "32e", 0.2012, 0.2012, 0.2012], ["C", "16d", 0.5, 0.5, 0.5]], "relaxed_in": "r²SCAN", "starting_structure": "a calculated one from the Materials Project"}, "ground_state": {"method": "r²SCAN", "program": "dft", "energy_above_hull_meV_per_atom": 87, "magnetic_order": "antiferromagnetic"}, "notes_on_the_results": {"notes": ["It was stopped before it finished.", "The remaining notes are on the crystal's structure and ground state.", "In its magnetic order, a distortion strains the crystal by up to 0.7% and shifts atoms by up to 0.01 Å, which is averaged out in the structure that is given."]}, "run_times": {"this_calculation": ["r²SCAN single point (28 atoms, 3×3×3 k-mesh): 15 s on 4 vCPUs (AMD EPYC).", "r²SCAN single point (28 atoms, 6×6×6 k-mesh): 12 s on 16 vCPUs (AMD EPYC).", "r²SCAN relaxation (28 atoms, 5×5×5 k-mesh, 5 steps): 18 s on 16 vCPUs (AMD EPYC).", "r²SCAN DFPT electron–phonon coupling with its ground state, Boltzmann resistivity and Eliashberg equations, unfinished (28 atoms, 108 k-points, 4-point q-mesh): 20 h on 60 vCPUs (Intel Xeon).", "Together these used 1200 vCPU-hours."]}}